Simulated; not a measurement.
{"formula": "AgCuS", "space_group": "Pnma", "property": "point defect", "of": {"defect": "interstitial Ag"}, "method": {"name": "r²SCAN supercell at one k-point, searched from several starting structures in PBEsol, corrected for its size, and set against HSE06's band edges", "program": "VASP 6.6.1, with our DFT code for the band edges and the permittivity, and pydefect 0.10.1 for the correction"}, "notes": ["Charges from +3 to −1 were calculated, in a supercell of 48 atoms whose images lie 10.3 Å apart. There, at one mean-value k-point, away from Γ, VASP relaxed nine defect structures with PBEsol, and then, with r²SCAN, the best at each charge that the defect held. A relaxation stops, often at its first step in the second functional, once it is predicted to gain under 4 meV more in the first or 8 meV in the second, and that gain is counted. One that runs out of steps may have up to 50 meV left. The size correction (after Kumagai and Oba) uses a static permittivity of 12 to 22 by axis.", "Only its likeliest places were calculated, so a lower one may have been missed. Only the nearest neighbours are listed, so longer bonds may be left out.", "The remaining notes are on the crystal's structure and ground state.", "A measured crystal that otherwise matches it is reported with a distortion to a lower symmetry, which the calculated one lacks.", "r²SCAN puts Cu's and Ag's filled d levels too high, so such a compound's gap is typically 0.6 to 1.1 eV too narrow, and can close."], "caution": "Some of these results are doubtful; see the notes after them.", "structure": {"cell": {"a": 8.156, "b": 3.98, "c": 6.577}, "sites": [["Ag", "4c", 0.0127, 0.25, 0.1787], ["Cu", "4c", 0.24, 0.25, 0.8015], ["S", "4c", 0.2268, 0.25, 0.4519]], "relaxed_in": "r²SCAN", "starting_structure": "a measured one from the Crystallography Open Database"}, "values": {"stable_charges": null, "transition_levels": null, "formation_energy_with_fermi_level_at_valence_band_top_eV": null, "formation_energy_with_fermi_level_in_mid_gap_eV": null}, "ground_state": {"method": "r²SCAN", "program": "our DFT code", "energy_above_hull_meV_per_atom": 17, "magnetic_order": "none"}, "notes_on_the_results": {"notes": ["The band edges are HSE06's, by our DFT code, 1.2 eV apart. Aligned by the mean electrostatic potential, HSE06's valence-band top lies 0.68 eV below r²SCAN's, and its conduction-band bottom 0.12 eV below r²SCAN's, whose gap is 0.66 eV with the supercell's settings. Unless it is said below, a deep level stays put while those edges move, so its depth changes by that edge's shift.", "The defect's levels aren't settled, since at a charge of −1 the whole cell rearranged. Started from the same rearrangement, the perfect supercell gains nothing that matters in PBEsol, so the rearrangement is the defect's own, and reaches too far for this cell.", "The study goes on without counting those runs of the defect, so none of the numbers below is settled. That leaves no calculated state at a charge of −1, though one there may be stable. It may lie far lower, so any formation energy below may be far too high, and any charge beyond those that were calculated is a guess. As the Fermi level rises through the gap, the defect's charge goes from +1 to 0. (+1/0) is shallow: no deeper state of its electron was found, and a hydrogen-like model with a calculated band mass of 1.6 free-electron masses binds it by roughly 0.091 eV.", "At a charge of +1, it has 3 S at 2.38 to 2.89 Å, 2 Cu at 2.59 to 2.83 Å and 2 Ag at 2.82 to 2.86 Å.", "Formation energy, not settled: 0.95 eV with the Fermi level in mid-gap (0.34 eV at the valence-band top and 1.47 eV at the conduction-band bottom), under the conditions of growth that favour the defect most, with a chemical potential, counted from the element at 0 K, of 0.00 eV for Ag, in equilibrium with elemental Ag. These energies put the crystal 17 meV per atom above its competing phases of other formulas, which is within the functional's error, so it is taken as level with them, which narrows the chemical potentials' range or fixes them.", "At a charge of −1 at least one starting structure didn't settle, or rearranged the whole cell, and is left out. Where Ag has a partly filled d or f shell, its levels are less sure, since r²SCAN misplaces such a shell.", "These further numbers aren't settled. A state at a charge of −1 isn't counted, since the whole cell rearranged. If it is counted, then by r²SCAN's own states, at +1 and −1, (+1/−1) lies 0.00 eV below the conduction-band bottom.", "The remaining notes are on the crystal's structure and ground state.", "The crystal's relaxation began in space group Pmc2_1 with 12 atoms in the primitive cell, and ended within 0.03 Å of the higher symmetry of space group Pnma."], "on_the_method": {"known_error": "This sort of defect wasn't checked systematically, but donors' levels deeper than 0.1 eV were 0.4 eV from measured ones on average, and anion vacancies' 0.6 eV; formation energies were 0.5 eV off for Schottky and Frenkel pairs, nearly all in halides, and a like calculation of neutral oxygen vacancies was 0.8 eV off."}}, "run_times": {"this_property": ["Our DFT code, r²SCAN single point, 2 runs (12 atoms): 11 s (54 k-points) and 27 s (200 k-points) on 4 vCPUs (AMD EPYC).", "Our DFT code, HSE06 single point with band energies (12 atoms, 72 k-points, bands at 2 k-points): 1.9 min on 16 vCPUs (AMD EPYC).", "Our DFT code, r²SCAN single point with band energies (12 atoms, 108 k-points, bands at 4 k-points): 17 s on 4 vCPUs (AMD EPYC).", "Our DFT code, r²SCAN DFPT Γ-point phonons, permittivity and Born charges with their ground state (12 atoms, 200 k-points, further k-points of its own for the field's response): 2.9 min on 16 vCPUs (AMD EPYC).", "pydefect, finite-size charge corrections, 10 runs: 2 s each on 4 vCPUs (AMD EPYC), summing to 20 s.", "Its runs, timed or not, include those on the perfect crystal, and any on an element, but not those behind its hull of competing phases."]}}